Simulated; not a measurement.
{"formula": "Bi2Se3", "space_group": "R-3m", "property": "a dopant's or impurity's charge states, levels and formation energy", "of": {"defect": "C on Se's site", "site": ["Se", "6c", 0, 0, 0.2143]}, "series": ["Guests on Se's site in Bi2Se3 (R-3m)", "C on Se's site in different crystals"], "results": {"r²SCAN+rVV10": {"method": {"name": "r²SCAN+rVV10 supercell at one k-point, searched from several starting structures in PBEsol, corrected for its size, and set against HSE06's band edges, with the energies of the states that are stable or nearly so from a larger supercell of 95 atoms at four k-points", "program": "VASP 6.6.1 for the supercells and the alignment of the band edges, and our DFT code for the host's permittivities, gap in HSE06 and competing phases, with our own scripts for the search, the relaxations and the size correction", "known_error": "As it's run here, against 16 measured levels of s and p elements on a site (12 in Si or Ge), this method was 0.09 eV off on average, or 7% of the gap (34% at worst), where guessing mid-gap is 31% off. That passed our mark. It gave no value for 2 more. For impurities of all sorts it missed our pass mark in Ge, since it lacked over a fifth of the levels and it often mistook the change from one guest to another: 29 levels were 24% of the gap off on average, and mostly too high. The tests of the method as it's run here weren't blind: the calculation, and our rules for which values count, were refined after results on those cases had been seen, though nothing was fitted to them. Formation energies were checked only for 8 interstitial 3d metals in Si, and were 0.43 eV (16%) from measured ones on average, and mostly too low.", "formation_energies": "They are VASP's, all shifted by under 0.01 eV, which is our DFT code's difference from it on single points at a charge of −1, each with its own elements. That is because VASP's PAW files here are lighter."}, "values": {"host_band_gap_in_HSE06_eV": 0.81, "stable_charges": null, "transition_levels": [{"charges": "0/-1", "above_valence_band_eV": null, "below_conduction_band_eV": null}, {"charges": "-1/-2", "above_valence_band_eV": 0.64, "below_conduction_band_eV": 0.17}], "formation_energy_with_fermi_level_at_valence_band_top_eV": {"0": null, "-1": 4.94, "-2": 5.58}, "formation_energy_with_fermi_level_in_mid_gap_eV": 4.53, "growth_for_these_energies": {"favours_the_defect": "most", "chemical_potentials_from_elements_at_0_K_eV": {"C": 0.0, "Se": -0.73}, "in_equilibrium_with": ["elemental Bi", "elemental C"]}, "unpaired_electrons": {"-1": 1, "-2": 0}}, "bader_charges": {"method": "Bader's partition of r²SCAN+rVV10's density in our DFT code, on VASP's structures and spins, in units of e. They are usually much smaller than formal charges.", "by_the_cell's_charge": {"+6": {"guest": -0.59, "atom_that_it_replaces": -0.66, "nearest_neighbours": [{"element": "Se", "count": 3, "mean_charge": -0.01, "in_the_perfect_crystal": -0.66}]}, "+5": {"guest": -0.64, "atom_that_it_replaces": -0.66, "nearest_neighbours": [{"element": "Se", "count": 3, "mean_charge": -0.01, "in_the_perfect_crystal": -0.66}]}, "+4": {"guest": -0.64, "atom_that_it_replaces": -0.66, "nearest_neighbours": [{"element": "Se", "count": 3, "mean_charge": -0.02, "in_the_perfect_crystal": -0.66}]}, "−1": {"guest": -1.04, "atom_that_it_replaces": -0.66, "nearest_neighbours": [{"element": "Bi", "count": 3, "mean_charge": 1.11, "in_the_perfect_crystal": 1.11}]}, "−2": {"guest": -1.26, "atom_that_it_replaces": -0.66, "nearest_neighbours": [{"element": "Bi", "count": 3, "mean_charge": 1.08, "in_the_perfect_crystal": 1.11}]}}}, "second_code": {"method": "Our DFT code repeated the stable states in r²SCAN+rVV10 as single points on VASP's structures and spins, with its own PAW files and its own energies of the elements. It then searched each for a lower electronic state, with the spin free and the atoms held. The structures, the band edges, any change in a larger supercell and any hydrogen-like estimate are taken from the first calculation, so those aren't checked.", "levels_above_valence_band": {"(−1/−2)": {"VASP_eV": 0.64, "dft_eV": 0.6, "difference_as_percent_of_the_gap": -5.1}}, "formation_energy_from_the_elements_in_mid_gap": {"VASP_eV": 5.26, "dft_eV": 5.26, "difference_as_percent": 0.0}, "search_by_charge": {"+6": "It found no state more than 0.05 eV lower.", "+5": "It found no state more than 0.05 eV lower.", "+4": "It found no state more than 0.05 eV lower.", "−1": "It found no state more than 0.05 eV lower.", "−2": "It found no state more than 0.05 eV lower."}}, "g0w0": {"method": "Our DFT code ran G₀W₀ from r²SCAN, without spin–orbit coupling, on the host's own cell, with a k-mesh of 7×7×3, and on the defect's closed shells, with the supercell's 50 sites and one k-point. A closed shell's quasiparticle gives the level with the atoms held, and our own code corrects that for the cell's size, taking its charge as a point. VASP's energy of the relaxation that follows is added where an electron leaves, and subtracted where one arrives. A level that takes several electrons at once is the mean of its steps. These levels weren't converged in the cell's size or checked against measurements, and a d or f level can depend strongly on the functional from which G₀W₀ starts.", "host's_gap_eV": 0.81, "levels": {"(−1/−2)": {"r²SCAN+rVV10's_level_as_percent_of_HSE06's_gap": 80, "G₀W₀'s_level_above_its_valence_band_eV": 0.58, "as_percent_of_its_gap": 72, "steps": [{"from_charge": -2, "to_charge": -1, "G₀W₀'s_level_with_the_atoms_held_eV": 0.2, "r²SCAN+rVV10's_relaxation_energy_eV": 0.32, "change_in_a_larger_supercell_eV": 0.05}]}}}}, "HSE06": {"method": {"name": "HSE06 supercell at one k-point, with the atoms relaxed from where r²SCAN+rVV10 left them after a search in PBEsol, and corrected for its size, with r²SCAN+rVV10's changes of energy in a larger supercell of 95 atoms at four k-points", "program": "Our DFT code, after the semilocal runs in VASP 6.6.1, with our own scripts for the search, the relaxations and the size correction", "known_error": "As it's run here, against 18 measured levels of s and p elements on a site (13 in Si or Ge), this method was 0.08 eV off on average, or 9% of the gap (36% at worst), and mostly too high, where guessing mid-gap is 32% off. That passed our mark. For impurities of all sorts it missed our pass mark in Ge, since it lacked over a fifth of the levels and it often mistook the change from one guest to another: 30 levels were 24% of the gap off on average, and mostly too high. The tests of the method as it's run here weren't blind: the calculation, and our rules for which values count, were refined after results on those cases had been seen, though nothing was fitted to them."}, "values": {"host_band_gap_eV": 0.84, "stable_charges": null, "transition_levels": [{"charges": "+5/+4", "above_valence_band_eV": null, "below_conduction_band_eV": null}, {"charges": "+4/-1", "above_valence_band_eV": null, "below_conduction_band_eV": null}, {"charges": "-1/-2", "above_valence_band_eV": 0.61}]}}, "DD-RSH-CAM": {"method": {"name": "DD-RSH-CAM supercell at one k-point, with the atoms relaxed from where r²SCAN+rVV10 left them after a search in PBEsol, and corrected for its size, with r²SCAN+rVV10's changes of energy in a larger supercell of 95 atoms at four k-points", "program": "Our DFT code, after the semilocal runs in VASP 6.6.1, with our own scripts for the search, the relaxations and the size correction", "known_error": "As it's run here, against 16 measured levels of s and p elements on a site (13 in Si or Ge), this method was 0.10 eV off on average, or 10% of the gap (42% at worst), and mostly too high, where guessing mid-gap is 31% off. That passed our mark. It gave no value for 2 more. For impurities of all sorts it missed our pass mark in Ge, since it lacked over a fifth of the levels and it often mistook the change from one guest to another: 30 levels were 23% of the gap off on average, and mostly too high. The tests of the method as it's run here weren't blind: the calculation, and our rules for which values count, were refined after results on those cases had been seen, though nothing was fitted to them."}, "values": {"host_band_gap_eV": 0.75, "stable_charges": null, "transition_levels": [{"charges": "+5/+4", "above_valence_band_eV": null, "below_conduction_band_eV": null}, {"charges": "+4/-1", "above_valence_band_eV": null, "below_conduction_band_eV": null}, {"charges": "-1/-2", "above_valence_band_eV": 0.57, "below_conduction_band_eV": 0.18}]}}}, "formation_energy_from_the_elements_in_mid_gap": {"about": "The guest comes from its element at 0 K, and any atom that it replaces returns to its own, so no compound limits their chemical potentials. The Fermi level is in the middle of HSE06's gap, and each method has its own lowest charge there. The elements have r²SCAN's structures and magnetic orders in each method, but for weak moments and moves worth under 0.05 eV, and any change that r²SCAN found in a larger supercell is added in each. Unless it's noted otherwise, the r²SCAN and rev-vdW-DF2 values are VASP's, shifted by our DFT code's difference from it on single points in r²SCAN. The HSE06 value comes from the same code and supercells as its levels, with no dispersion forces. The rev-vdW-DF2 value comes from single points in VASP on r²SCAN's structures and spins, at each charge within 0.5 eV of the lowest in r²SCAN. HSE06's and rev-vdW-DF2's formation energies haven't been checked against measurements.", "r²SCAN+rVV10": {"program": "VASP, shifted towards our DFT code", "charge": -1, "energy_eV": 5.26}, "HSE06": {"no_value": "It isn't settled in this method."}, "rev-vdW-DF2": {"program": "VASP, shifted towards our DFT code", "charge": -1, "energy_eV": 5.17}, "agreement": {"on_the_sign": "they agree", "spread_eV": 0.09, "spread_as_percent_of_the_mean_size": 2}}, "explaining_quantities": {"about": "These are for the first supercell, and the charges that came out stable, except those whose energy is only an estimate. Each functional relaxes from the last one's structure, and stops once it's predicted to gain under 8 meV more (16 in r²SCAN, after its first step), so distances may be a few hundredths of an Å off its own minimum, or still the last one's. One k-point can split bonds that should be equal, by as much as 6% for a soft centre in a narrow gap, and so a splitting of that size doesn't show a real distortion. A guest's move off its site may be false too. Orbitals are Kohn–Sham ones at the supercell's one k-point, which misses the band edges, and count from that functional's own valence-band top with no correction for the cell's charge, so they aren't transition levels. The nearest atoms needn't all be bonded.", "host_band_edges_on_r²SCAN+rVV10's_structure_with_the_mean_potentials_aligned": {"r²SCAN+rVV10": {"valence_band_top_eV": 0.0, "conduction_band_bottom_eV": 0.59}, "HSE06": {"valence_band_top_eV": -0.17, "conduction_band_bottom_eV": 0.64}}, "host_static_permittivity_in_r²SCAN_principal_values": [14.5, 81.7, 81.7], "r²SCAN+rVV10": {"moments_and_shares": "within VASP's atomic spheres", "nearest_atoms_of_the_replaced_atom_Å": {"Bi": [2.85, 2.85, 2.86]}, "by_charge": {"+6": {"is_settled": false, "nearest_atoms_Å": {"Se": [1.84, 1.86, 1.89]}, "guest_off_its_site_Å": 3.26, "largest_move_of_a_host_atom_Å": 0.55, "the_cell's_moment_μB": 0, "highest_filled_orbital": {"eV": -0.27, "percent_on_the_guest": 0}, "lowest_empty_orbital": {"eV": 0.72, "percent_on_the_guest": 10}}, "+5": {"is_settled": false, "nearest_atoms_Å": {"Se": [1.86, 1.87, 1.87]}, "guest_off_its_site_Å": 2.55, "largest_move_of_a_host_atom_Å": 0.61, "the_cell's_moment_μB": 1, "moment_on_the_guest_μB": 0.02, "highest_filled_orbital": {"eV": 0.35, "percent_on_the_guest": 2}, "lowest_empty_orbital": {"eV": 0.62, "percent_on_the_guest": 3}}, "+4": {"is_settled": false, "nearest_atoms_Å": {"Se": [1.86, 1.87, 1.87]}, "guest_off_its_site_Å": 2.57, "largest_move_of_a_host_atom_Å": 0.59, "the_cell's_moment_μB": 0, "highest_filled_orbital": {"eV": 0.12, "percent_on_the_guest": 0}, "lowest_empty_orbital": {"eV": 0.81, "percent_on_the_guest": 17}}, "-1": {"is_settled": false, "nearest_atoms_Å": {"Bi": [2.32, 2.33, 2.33]}, "guest_off_its_site_Å": 0.66, "largest_move_of_a_host_atom_Å": 0.25, "the_cell's_moment_μB": 1, "moment_on_the_guest_μB": 0.41, "highest_filled_orbital": {"eV": -0.25, "percent_on_the_guest": 7}, "lowest_empty_orbital": {"eV": 0.76, "percent_on_the_guest": 20}}, "-2": {"is_settled": false, "nearest_atoms_Å": {"Bi": [2.23, 2.24, 2.24]}, "guest_off_its_site_Å": 0.55, "largest_move_of_a_host_atom_Å": 0.38, "the_cell's_moment_μB": 0, "highest_filled_orbital": {"eV": 0.02}, "lowest_empty_orbital": {"eV": 1.19, "percent_on_the_guest": 2}}}}, "HSE06": {"moments_and_shares": "Hirshfeld's and Voronoi's, in our DFT code", "nearest_atoms_of_the_replaced_atom_Å": {"Bi": [2.84, 2.84, 2.85]}, "by_charge": {"+6": {"is_settled": false, "nearest_atoms_Å": {"Se": [1.82, 1.84, 1.89]}, "guest_off_its_site_Å": 3.28, "largest_move_of_a_host_atom_Å": 0.59, "the_cell's_moment_μB": 0, "highest_filled_orbital": {"eV": -0.25, "percent_on_the_guest": 0}, "lowest_empty_orbital": {"eV": 1.22, "percent_on_the_guest": 11}}, "+5": {"is_settled": false, "nearest_atoms_Å": {"Se": [1.85, 1.85, 1.87]}, "guest_off_its_site_Å": 2.6, "largest_move_of_a_host_atom_Å": 0.63, "the_cell's_moment_μB": 1, "moment_on_the_guest_μB": 0.03, "highest_filled_orbital": {"eV": 0.62, "percent_on_the_guest": 2}, "lowest_empty_orbital": {"eV": 1.08, "percent_on_the_guest": 3}}, "+4": {"is_settled": false, "nearest_atoms_Å": {"Se": [1.85, 1.85, 1.87]}, "guest_off_its_site_Å": 2.6, "largest_move_of_a_host_atom_Å": 0.61, "the_cell's_moment_μB": 0, "highest_filled_orbital": {"percent_on_the_guest": 1}, "lowest_empty_orbital": {"eV": 1.26, "percent_on_the_guest": 10}}, "-1": {"is_settled": false, "nearest_atoms_Å": {"Bi": [2.31, 2.31, 2.31]}, "guest_off_its_site_Å": 0.68, "the_cell's_moment_μB": 1, "moment_on_the_guest_μB": 0.69, "highest_filled_orbital": {"eV": -0.22, "percent_on_the_guest": 10}, "lowest_empty_orbital": {"eV": 1.08, "percent_on_the_guest": 29}}, "-2": {"is_settled": false, "nearest_atoms_Å": {"Bi": [2.22, 2.22, 2.22]}, "guest_off_its_site_Å": 0.56, "largest_move_of_a_host_atom_Å": 0.38, "the_cell's_moment_μB": 0, "highest_filled_orbital": {"eV": -0.05, "percent_on_the_guest": 33}, "lowest_empty_orbital": {"eV": 1.45, "percent_on_the_guest": 3}}}}, "DD-RSH-CAM": {"moments_and_shares": "Hirshfeld's and Voronoi's, in our DFT code", "nearest_atoms_of_the_replaced_atom_Å": {"Bi": [2.84, 2.84, 2.85]}, "by_charge": {"+6": {"is_settled": false, "nearest_atoms_Å": {"Se": [1.83, 1.85, 1.88]}, "guest_off_its_site_Å": 3.27, "largest_move_of_a_host_atom_Å": 0.58, "the_cell's_moment_μB": 0, "highest_filled_orbital": {"percent_on_the_guest": 0}, "lowest_empty_orbital": {"eV": 1.06, "percent_on_the_guest": 9}}, "+5": {"is_settled": false, "nearest_atoms_Å": {"Se": [1.85, 1.85, 1.87]}, "guest_off_its_site_Å": 2.57, "largest_move_of_a_host_atom_Å": 0.63, "the_cell's_moment_μB": 1, "moment_on_the_guest_μB": 0.03, "highest_filled_orbital": {"eV": 0.5, "percent_on_the_guest": 2}, "lowest_empty_orbital": {"eV": 0.93, "percent_on_the_guest": 3}}, "+4": {"is_settled": false, "nearest_atoms_Å": {"Se": [1.85, 1.85, 1.87]}, "guest_off_its_site_Å": 2.58, "largest_move_of_a_host_atom_Å": 0.61, "the_cell's_moment_μB": 0, "highest_filled_orbital": {"eV": 0.19, "percent_on_the_guest": 1}, "lowest_empty_orbital": {"eV": 1.13, "percent_on_the_guest": 10}}, "-1": {"is_settled": false, "nearest_atoms_Å": {"Bi": [2.31, 2.32, 2.32]}, "guest_off_its_site_Å": 0.68, "the_cell's_moment_μB": 1, "moment_on_the_guest_μB": 0.69, "highest_filled_orbital": {"eV": -0.25, "percent_on_the_guest": 10}, "lowest_empty_orbital": {"eV": 0.98, "percent_on_the_guest": 29}}, "-2": {"is_settled": false, "nearest_atoms_Å": {"Bi": [2.22, 2.23, 2.23]}, "guest_off_its_site_Å": 0.55, "largest_move_of_a_host_atom_Å": 0.38, "the_cell's_moment_μB": 0, "highest_filled_orbital": {"eV": -0.07, "percent_on_the_guest": 33}, "lowest_empty_orbital": {"eV": 1.35, "percent_on_the_guest": 3}}}}}, "structure": {"host": {"relaxed_in": "r²SCAN+rVV10", "relaxed_by": "our DFT code", "cell": {"a": 4.145, "c": 29.28}, "sites": [["Bi", "6c", 0, 0, 0.3994], ["Se", "3a", 0, 0, 0], ["Se", "6c", 0, 0, 0.2143]], "starting_structure": "a measured one from the Crystallography Open Database"}, "defect_in_r²SCAN+rVV10": {"supercell_vectors_Å": [[-10.362, 3.589, 0.0], [-4.145, -4.786, -9.76], [-6.217, -5.982, 9.76]], "the_16_nearest_atoms_from_the_guest_by_charge_Å": {"+6, not settled": [["Se", -1.65, -0.32, 0.76], ["Se", 1.65, -0.45, 0.73], ["Se", 0.04, 0.69, -1.76], ["Bi", 0.06, -1.8, 2.76], ["Bi", 0.05, -1.83, -3.37], ["Se", -2.01, -2.9, -1.77], ["Se", 2.11, -2.89, -1.74], ["Bi", -2.08, 2.08, 2.81], ["Bi", 2.22, 2.01, 2.84], ["Se", -0.01, -4.04, 1.01], ["Bi", -2.23, 1.94, -3.32], ["Bi", 2.3, 1.97, -3.38], ["Se", -4.14, 0.77, -1.79], ["Se", 0.0, 0.69, 4.58], ["Se", 4.25, 0.74, -1.77], ["Se", -2.0, 4.28, -1.73]], "+5, not settled": [["Se", 1.64, 0.89, 0.0], ["Se", -1.58, 0.99, -0.02], ["Se", -0.08, -1.87, 0.02], ["Bi", 2.12, -1.37, -1.97], ["Bi", 0.01, 2.57, -1.98], ["Bi", -2.24, -1.32, -1.97], ["Se", 0.0, 0.0, -3.74], ["Bi", -0.06, 2.36, 4.11], ["Bi", -2.08, -1.22, 4.09], ["Se", 0.0, 4.78, -0.23], ["Bi", 2.13, -1.24, 4.1], ["Se", 4.11, -2.44, -0.29], ["Se", -2.1, 3.53, 2.5], ["Se", -4.17, -2.4, -0.24], ["Se", 2.0, 3.55, 2.57], ["Se", 4.07, -0.07, 2.58]], "+4, not settled": [["Se", -1.6, 0.94, 0.01], ["Se", 1.63, 0.92, 0.02], ["Se", -0.03, -1.87, 0.0], ["Bi", 2.16, -1.34, -1.94], ["Bi", -2.23, -1.28, -1.97], ["Bi", 0.05, 2.57, -2.02], ["Se", 0.03, 0.01, -3.73], ["Bi", -0.05, 2.13, 4.08], ["Bi", -1.9, -1.08, 4.08], ["Bi", 2.09, -1.19, 4.12], ["Se", 0.02, 4.77, -0.23], ["Se", -2.08, 3.49, 2.52], ["Se", -4.14, -2.38, -0.23], ["Se", 2.01, 3.51, 2.59], ["Se", 4.14, -2.44, -0.27], ["Se", -4.08, -0.02, 2.55]], "-1, not settled": [["Bi", 1.9, -1.09, 0.77], ["Bi", -1.91, -1.08, 0.77], ["Bi", -0.01, 2.2, 0.77], ["Se", 2.1, 1.21, 2.83], ["Se", -2.1, 1.21, 2.83], ["Se", -0.02, -2.43, 2.84], ["Se", 4.1, 0.02, -0.71], ["Se", -2.03, 1.19, -3.43], ["Se", 2.05, 1.17, -3.43], ["Se", -2.11, 3.53, -0.7], ["Se", -2.03, -3.59, -0.69], ["Se", 2.1, 3.55, -0.7], ["Se", 0.01, -2.36, -3.45], ["Se", 2.04, -3.6, -0.68], ["Se", -4.14, 0.02, -0.71], ["Bi", 0.0, 0.0, 4.75]], "-2, not settled": [["Bi", -1.8, -1.03, 0.83], ["Bi", 1.8, -1.03, 0.83], ["Bi", 0.0, 2.08, 0.82], ["Se", -2.12, 1.24, 2.97], ["Se", 2.15, 1.22, 2.96], ["Se", 0.0, -2.48, 2.96], ["Se", -2.03, 1.19, -3.32], ["Se", 2.06, 1.18, -3.32], ["Se", 0.02, -2.38, -3.34], ["Se", -2.13, 3.52, -0.58], ["Se", 4.11, 0.06, -0.6], ["Se", -2.0, -3.63, -0.57], ["Se", 2.16, 3.54, -0.59], ["Se", 2.04, -3.64, -0.57], ["Se", -4.16, 0.06, -0.6], ["Bi", 0.01, -0.01, 4.81]]}}}, "notes": {"on all the methods": ["Charges from +6 to −2 were calculated, in a supercell of 50 atoms whose images lie 11.0 Å apart. There, at one mean-value k-point, away from Γ, VASP relaxed 176 defect structures with PBEsol, and then, with r²SCAN+rVV10, the best at each charge that the defect held. A relaxation stops, often at its first step in the second functional, once it is predicted to gain under 4 meV more in the first or 8 meV in the second (16 after its first step), and that gain is counted. One that runs out of steps may have up to 50 meV left. The size correction (after Kumagai and Oba) uses a static permittivity of 15 to 82 by axis. Of the structures in PBEsol, 80 began from random distortions on the reported site, at charges of +6, +5, +4, +3, +2, +1, −1 and −2, and 37 of these came to no usable end. Where PBEsol left other forms near the best there, the lowest few were relaxed in r²SCAN+rVV10 too. Last, ten in PBEsol began from the best structure of a nearby charge. That stage, with its finds carried to nearby charges, lowered the first supercell's own state by 0.21 eV at +6, 0.20 eV at +5, 0.26 eV at +4 and 0.08 eV at +3. Since the first supercell's size can decide between close structures, nine more of them, at charges of +6, +5, +4 and +3, were relaxed in r²SCAN+rVV10 in a larger one too. So was one that came of relaxing a winner's structure at a nearby charge in the first supercell, at a charge of +3. For the charge +5 such a structure lies 0.19 eV (23% of HSE06's gap) below the earlier choice there, and 0.20 eV above it in the first supercell. It takes that one's place in both cells. For the charge +4 such a structure lies 0.16 eV (20% of HSE06's gap) below the earlier choice there, and 0.26 eV above it in the first supercell. It takes that one's place in both cells. For the charge +3 such a structure lies 0.10 eV (13% of HSE06's gap) below the earlier choice there, and 0.08 eV above it in the first supercell. It takes that one's place in both cells. Of those, one gave no usable comparison. A structure that was replaced didn't go on to the hybrids, in which it could be the lower. Each of two sites of Se had its own search through the charges. The numbers here are for the site Se2, on which the defect costs least in PBEsol at a charge of −2.", "The levels on the other site are only for information, and are from r²SCAN+rVV10's energies in the first supercell, counted from HSE06's valence-band top. On Se1 it costs 0.42 eV more in mid-gap, and has (0/−1) shallow, under 0.01 eV from the valence-band top by a hydrogen-like model; (−1/−2) shallow, under 0.01 eV from the valence-band top by a hydrogen-like model.", "At a charge of +4, +5 and +6 it has moved so far that it is really an interstitial beside a vacancy.", "Only the nearest neighbours are listed, so longer bonds may be left out.", "An element's sites are numbered in the order in which the structure lists them.", "Every value leaves out spin–orbit coupling, which in r²SCAN+rVV10 narrows the host's gap by 0.55 eV (91%).", "The host was relaxed with its symmetry kept. On a coarser k-mesh that both codes took, VASP's gap with the supercell's PAW files differs from our DFT code's in HSE06 by +0.001 eV (+0.1%), and in DD-RSH-CAM by +0.022 eV (+3.0%).", "DD-RSH-CAM's share of exact exchange comes from the electronic permittivity in r²SCAN, and wasn't made self-consistent. Fitted to the screening in the random-phase approximation on r²SCAN's bands, its inverse range is 1.19 Å⁻¹.", "Spin–orbit coupling closes the host's gap in r²SCAN, or nearly does, and may invert its bands, so that gap's change may understate how far the edges move.", "The search can still miss a lower structure. In 91 settled defects of a random sample, twelve further random starting structures at each charge that they held lowered the least energy at some Fermi level by over 0.1 eV in 11, in r²SCAN's first supercell. The median of those falls was 0.4 eV (17% of the gap), and the largest 1.9 eV. Counting unstable charges too, 27 of 424 states fell by over 0.1 eV. This record's values include no such further random structures.", "At a charge of +6, +5, +4 and +3, the stage with random starts replaced the search's earlier state, for a gain of under 0.5 eV. That earlier state may not have gone on to any larger supercell or hybrid, where it could be the lower. ", "To scale any error here, 0.1 eV is 12% of this crystal's gap in HSE06. The tests and other runs of ours that the methods' notes cite mostly used earlier builds of the programs."], "on r²SCAN+rVV10": ["Aligned by the mean electrostatic potential, HSE06's valence-band top lies 0.17 eV below r²SCAN+rVV10's, and its conduction-band bottom 0.05 eV above r²SCAN+rVV10's, whose gap is 0.59 eV with the supercell's settings. Unless it is said below, a deep level stays put while those edges move, so its depth changes by that edge's shift.", "With r²SCAN+rVV10, VASP also relaxed the states that are stable or nearly so in a larger supercell, of 95 atoms whose images lie 14.3 Å apart, and corrected them likewise. That changed their energies by +1.05 eV at +6, +0.41 eV at +5, +0.24 eV at +4, +0.24 eV at +3, +0.21 eV at +2, +0.17 eV at +1, +0.06 eV at 0, +0.06 eV at −1 and +0.11 eV at −2. In that cell they and the perfect crystal were last relaxed with four k-points in place of one, which by itself changed their energies by up to 0.21 eV, except that a state with a trapped or a widely spread carrier kept one, and takes that change from a state without it. The results include those changes, while the structures and the relaxation that follows a capture are the first cell's. Any other charge takes the change of the nearest one that was repeated, or of that one's earlier structure where the larger cell chose another. Counting from the valence-band top, and with the structures that the larger cell chose, the first cell alone gave (+6/−1) unsettled at 0.41 eV; (−1/−2) at 0.59 eV. Not all of that is settled. A still larger cell might move (+6/+5), (+5/+4) and the formation energy by up to as much again, either way.", "The level (0/−1) isn't given: a further hole may well be held like the one before it, but this method can't show how deeply. Whatever that state's energy, the charges +1 and −1 cross 0.12 eV above the valence-band top and 0.69 eV below the conduction-band bottom, so the acceptor level is at least that deep.", "At a charge of −2, it has 3 Bi at 2.24 Å, where Se had 3 Bi at 2.85 Å, and lies 0.6 Å off the site. At a charge of −1, with one unpaired electron and 63% of the atoms' spin on one C, it has 3 Bi at 2.32 Å, where Se had 3 Bi at 2.85 Å, and lies 0.7 Å off the site. At a charge of +4, it has 3 Se at 1.87 Å, where Se had 3 Bi at 2.85 Å (of which 3 Bi are now 4.60 to 4.77 Å away), and lies 2.6 Å off the site. At a charge of +5, with one unpaired electron and 37% of the atoms' spin on two Bi, it has 3 Se at 1.87 Å, where Se had 3 Bi at 2.85 Å (of which 3 Bi are now 4.74 to 4.78 Å away), and lies 2.5 Å off the site. At a charge of +6, it has 3 Se at 1.84 to 1.89 Å, where Se had 3 Bi at 2.85 Å (of which 3 Bi are now 4.07 to 6.23 Å away), and lies 3.3 Å off the site.", "The following capture's numbers are only for information, and aren't settled, since the energy of one of its two charges isn't. At a charge of +4 the defect can capture an electron from the conduction-band bottom, which frees 0.43 eV. The atoms then rearrange, by 19.4 amu^½ Å in mass-weighted distance, and give 0.49 eV to phonons, which is more than that, so it gives off no light. Of that relaxation, 0.05 eV is the correction for the cell's size, mostly for the ions' polarisation beyond it. The motion and its forces are only those within the cell. An atom moves by 1.5 Å or more, even to the nearest copy of the final structure. Any error in HSE06's gap passes into these energies. So this capture's relaxation probably includes a step from one well to another, which one pair of parabolas doesn't describe, and no phonon energy, Huang–Rhys factor, barrier or width is given. The two charges' structures weren't found in matching places and orientations, and copies that are alike in the crystal can differ in energy in this supercell at its one k-point. So the final state was relaxed again from its copy nearest the initial structure, and ended 0.08 eV lower. The relaxation above is to the state as first found, and is unsure by at least that difference, which is 17% of it. This capture is at the level (+4/+3), 0.38 eV above the valence-band top and 0.43 eV below the conduction-band bottom. That isn't among the levels above, since the state at a charge of +3 misses being stable by 0.07 eV where it comes nearest. In that state, with one unpaired electron and 46% of the atoms' spin on one Se and one C, it has 1 Se at 1.78 Å and 3 Bi at 2.47 to 2.55 Å, where Se had 3 Bi at 2.85 Å, and lies 0.6 Å off the site, and one Se atom has moved 2.8 Å towards the defect's site.", "That near the conduction-band bottom, and at so high a charge, (−1/−2) may not lie in the gap at all, given the error of the correction for the cell's size. At a charge of +6 the correction for the cell's size is −0.3 eV. It takes the charge as a point, and hasn't been tested here at so high a charge, so what rests on that state is less sure than usual.", "These further numbers aren't settled. By r²SCAN+rVV10's own states, at +6, +5, +4, +3, +2, +1, 0, −1 and −2, (0/−1) lies 0.19 eV inside the valence band, and (+4/−1) lies 0.31 eV above the valence-band top. A carrier in a wide orbital is counted from its band edge there, and moves with it from r²SCAN to HSE06. The energy of so spread a hole depends on the cell. At its one k-point, the perfect crystal's highest filled level lies 0.32 eV below the valence-band top.", "Whether a charge more positive than 0 is stable isn't known, since that turns on an energy that this method can't give.", "These numbers aren't settled, and are only for information. The charges that came out stable are +6, +5, +4, −1 and −2. With the Fermi level at the valence-band top, the formation energy came out at 3.04 eV at a charge of +6, 3.16 eV at +5, 3.40 eV at +4, 3.78 eV at +3, 4.10 eV at +2, 4.70 eV at +1 and 4.94 eV or less at 0. A bound isn't a run's energy, but that of the next charge with a weakly bound carrier added. Counted from the valence-band top, the runs put the level (+6/+5) at 0.12 eV, the level (+5/+4) at 0.24 eV and the level (+4/−1) at 0.31 eV.", "The chemical potentials rest on energies at 0 K in r²SCAN+rVV10, by our DFT code, of the elements, the host and any competing phases, each relaxed within its symmetry and searched for lower magnetic states in small cells. Those phases were picked from lists of known and predicted crystals by earlier calculations and learned potentials' estimates, so one may have been missed. Unmeasured cells that seem to be only the host with a little of the guest weren't counted."], "on HSE06": ["Our DFT code then relaxed the perfect cell and eleven of the defect's structures in HSE06, on the same lattice but without dispersion forces. The perfect cell's atoms moved by up to 0.03 Å, which gained 0.04 eV, and the defect's structures were given the same moves beforehand. The valence-band top and the gap of 0.84 eV are HSE06's by our DFT code for the crystal's own cell, whose atoms were relaxed likewise, but on a k-mesh and with its symmetry kept. That widened the gap by 0.03 eV.", "A carrier is widely spread in the hybrid. In so small a cell such a hole's exchange with itself and the size correction tend to make its level too deep, and it may really be shallow. The levels beside a charge of +5 aren't settled.", "A charge of +6 isn't counted, since its last carriers may belong to the host, and stay near the defect only in so small a cell. But it may be a real state of the defect.", "At each structure's end our DFT code searched for a lower electronic state, with the net spin free. The atoms were held in that search, so it can miss a state that is lower only once they have moved. For the states that count it found none more than 0.03 eV lower.", "With r²SCAN+rVV10, VASP also relaxed the states that are stable or nearly so in a larger supercell, of 95 atoms whose images lie 14.3 Å apart, and corrected them likewise. That changed their energies by +1.05 eV at +6, +0.41 eV at +5, +0.24 eV at +4, +0.24 eV at +3, +0.21 eV at +2, +0.17 eV at +1, +0.06 eV at 0, +0.06 eV at −1 and +0.11 eV at −2. In that cell they and the perfect crystal were last relaxed with four k-points in place of one, which by itself changed their energies by up to 0.21 eV, except that a state with a trapped or a widely spread carrier kept one, and takes that change from a state without it. HSE06 wasn't run in that cell, and its energies at those charges are given the same changes. A still larger cell might move a level by up to as much again, either way. Any other charge takes the change of the nearest one that was repeated, or of that one's earlier structure where the larger cell chose another.", "As the Fermi level rises through the gap, the defect's charge seems to go from +6 to +5, then +4, then −1, then −2. (+6/+5) isn't settled, and came out 0.26 eV above the valence-band top and 0.57 eV below the conduction-band bottom. (+5/+4) isn't settled, and came out 0.39 eV above the valence-band top and 0.44 eV below the conduction-band bottom. (+4/−1) isn't settled: at a charge of 0, a further hole may well be held like the one before it, but this method can't show by how much. Whatever that state's energy, the charges +1 and −1 cross 0.31 eV above the valence-band top and 0.53 eV below the conduction-band bottom, so the acceptor level is at least that deep. The charge of +4 may not be stable at all, since the state at a charge of 0 may lie lower. (−1/−2) lies 0.61 eV above the valence-band top and 0.23 eV below the conduction-band bottom.", "Counting from the valence-band top, the study from r²SCAN+rVV10's energies, in HSE06's gap of 0.81 eV on r²SCAN's structure, has (+6/+5) at 0.12 eV; (+5/+4) at 0.24 eV; (+4/−1) unsettled at 0.31 eV; (−1/−2) at 0.64 eV. Not all of that study's levels are settled.", "At a charge of −2, it has 3 Bi at 2.22 Å, where Se had 3 Bi at 2.84 Å, and lies 0.6 Å off the site. At a charge of −1, with one unpaired electron and 69% of the atoms' spin on one C, it has 3 Bi at 2.31 Å, where Se had 3 Bi at 2.84 Å, and lies 0.7 Å off the site. At a charge of +4, it has 3 Se at 1.86 Å, where Se had 3 Bi at 2.84 Å (of which 3 Bi are now 4.64 to 4.82 Å away), and lies 2.6 Å off the site. At a charge of +5, with one unpaired electron, it has 3 Se at 1.86 Å, where Se had 3 Bi at 2.84 Å (of which 3 Bi are now 4.79 to 4.84 Å away), and lies 2.6 Å off the site. At a charge of +6, it has 3 Se at 1.82 to 1.89 Å, where Se had 3 Bi at 2.84 Å (of which 3 Bi are now 4.10 to 6.28 Å away), and lies 3.3 Å off the site.", "The defect's own relaxation in HSE06 gained 0.08 eV at +6, 0.06 eV at +5, 0.06 eV at +4, 0.14 eV at +3, 0.11 eV at +2, 0.12 eV at +1, 0.01 eV at 0, 0.01 eV at −1 and 0.01 eV at −2. At a charge of +5 a carrier has a wide orbital, which in so small a cell gains up to 0.09 eV too much by exchange with itself, so it may be bound that much less.", "The following capture's numbers are only for information, and aren't settled, since its level isn't. At a charge of +5 the defect can capture an electron from the conduction-band bottom, which frees 0.44 eV. The atoms then move, by 6.8 amu^½ Å in mass-weighted distance, and give 0.28 eV to phonons, so the emission peaks at 0.16 eV. By the forces that set off that motion, the phonons' mean energy is 11 meV, and so the Huang–Rhys factor is 26. That makes the band 0.13 eV wide at half its height in the cold, and 0.29 eV at 300 K. The two states' parabolas cross 0.02 eV up, which is the classical barrier to capture without light. Any error in HSE06's gap passes into these energies.", "That near the valence-band top, and at so high a charge, (+6/+5) may not lie in the gap at all, given the error of the correction for the cell's size. That near the conduction-band bottom, and at so high a charge, (−1/−2) may not lie in the gap at all, given the error of the correction for the cell's size. At a charge of +6 the correction for the cell's size is 0.5 eV. It takes the charge as a point, and hasn't been tested here at so high a charge, so what rests on that state is less sure than usual.", "These further numbers aren't settled. By HSE06's own states, at +6, +5, +4, +3, +2, +1, 0, −1 and −2, (0/−1) lies 0.04 eV inside the valence band, and (+4/−1) lies 0.37 eV below the conduction-band bottom. The energy of so spread a hole depends on the cell. At its one k-point, the perfect crystal's highest filled level lies 0.32 eV below the valence-band top, and the hole gains up to 0.09 eV by exchange with itself."], "on DD-RSH-CAM": ["Our DFT code then relaxed the perfect cell and eleven of the defect's structures in DD-RSH-CAM, on the same lattice but without dispersion forces. The perfect cell's atoms moved by up to 0.02 Å, which gained 0.01 eV, and the defect's structures were given the same moves beforehand. The valence-band top and the gap of 0.75 eV are DD-RSH-CAM's by our DFT code for the crystal's own cell, whose atoms were relaxed likewise, but on a k-mesh and with its symmetry kept. That widened the gap by 0.02 eV. DD-RSH-CAM's share of exact exchange falls from 100% at short range to 6% at long range, which is the inverse of the crystal's electronic permittivity, and is half way between at 0.4 Å.", "A carrier is widely spread in the hybrid. In so small a cell such a hole's exchange with itself and the size correction tend to make its level too deep, and it may really be shallow. The levels beside a charge of +5 aren't settled.", "A charge of +6 isn't counted, since its last carriers may belong to the host, and stay near the defect only in so small a cell. But it may be a real state of the defect.", "At each structure's end our DFT code searched for a lower electronic state, with the net spin free. The atoms were held in that search, so it can miss a state that is lower only once they have moved. For the states that count it found none more than 0.03 eV lower.", "With r²SCAN+rVV10, VASP also relaxed the states that are stable or nearly so in a larger supercell, of 95 atoms whose images lie 14.3 Å apart, and corrected them likewise. That changed their energies by +1.05 eV at +6, +0.41 eV at +5, +0.24 eV at +4, +0.24 eV at +3, +0.21 eV at +2, +0.17 eV at +1, +0.06 eV at 0, +0.06 eV at −1 and +0.11 eV at −2. In that cell they and the perfect crystal were last relaxed with four k-points in place of one, which by itself changed their energies by up to 0.21 eV, except that a state with a trapped or a widely spread carrier kept one, and takes that change from a state without it. DD-RSH-CAM wasn't run in that cell, and its energies at those charges are given the same changes. A still larger cell might move a level by up to as much again, either way. Any other charge takes the change of the nearest one that was repeated, or of that one's earlier structure where the larger cell chose another.", "As the Fermi level rises through the gap, the defect's charge seems to go from +6 to +5, then +4, then −1, then −2. (+6/+5) isn't settled, and came out 0.12 eV above the valence-band top and 0.62 eV below the conduction-band bottom. (+5/+4) isn't settled, and came out 0.28 eV above the valence-band top and 0.47 eV below the conduction-band bottom. (+4/−1) isn't settled: at a charge of 0, a further hole may well be held like the one before it, but this method can't show by how much. Whatever that state's energy, the charges +1 and −1 cross 0.21 eV above the valence-band top and 0.54 eV below the conduction-band bottom, so the acceptor level is at least that deep. The charge of +4 may not be stable at all, since the state at a charge of 0 may lie lower. (−1/−2) lies 0.57 eV above the valence-band top and 0.18 eV below the conduction-band bottom.", "Counting from the valence-band top, the study from r²SCAN+rVV10's energies, in HSE06's gap of 0.8 eV, has (+6/+5) at 0.12 eV; (+5/+4) at 0.24 eV; (+4/−1) unsettled at 0.31 eV; (−1/−2) at 0.64 eV. That puts (+6/+5) 0.69 eV, (+5/+4) 0.57 eV and (−1/−2) 0.17 eV below HSE06's conduction-band bottom. Not all of that study's levels are settled.", "At a charge of −2, it has 3 Bi at 2.23 Å, where Se had 3 Bi at 2.85 Å, and lies 0.6 Å off the site. At a charge of −1, with one unpaired electron and 68% of the atoms' spin on one C, it has 3 Bi at 2.32 Å, where Se had 3 Bi at 2.85 Å, and lies 0.7 Å off the site. At a charge of +4, it has 3 Se at 1.86 Å, where Se had 3 Bi at 2.85 Å (of which 3 Bi are now 4.63 to 4.80 Å away), and lies 2.6 Å off the site. At a charge of +5, with one unpaired electron and 42% of the atoms' spin on three Bi, it has 3 Se at 1.86 Å, where Se had 3 Bi at 2.85 Å (of which 3 Bi are now 4.77 to 4.81 Å away), and lies 2.6 Å off the site. At a charge of +6, it has 3 Se at 1.83 to 1.88 Å, where Se had 3 Bi at 2.85 Å (of which 3 Bi are now 4.08 to 6.25 Å away), and lies 3.3 Å off the site.", "The defect's own relaxation in DD-RSH-CAM gained 0.05 eV at +6, 0.03 eV at +5, 0.03 eV at +4, 0.06 eV at +3, 0.05 eV at +2, 0.06 eV at +1, 0.01 eV at 0, 0.01 eV at −1 and 0.01 eV at −2. At a charge of +5 a carrier has a wide orbital, which in so small a cell gains up to 0.11 eV too much by exchange with itself, so it may be bound that much less.", "The following capture's numbers are only for information, and aren't settled, since its level isn't. At a charge of +5 the defect can capture an electron from the conduction-band bottom, which frees 0.47 eV. The atoms then move, by 6.3 amu^½ Å in mass-weighted distance, and give 0.24 eV to phonons, so the emission peaks at 0.23 eV. By the forces that set off that motion, the phonons' mean energy is 11 meV, and so the Huang–Rhys factor is 22. That makes the band 0.12 eV wide at half its height in the cold, and 0.26 eV at 300 K. The two states' parabolas cross 0.05 eV up, which is the classical barrier to capture without light. Any error in DD-RSH-CAM's gap passes into these energies.", "That near the valence-band top, and at so high a charge, (+6/+5) and (+5/+4) may not lie in the gap at all, given the error of the correction for the cell's size. That near the conduction-band bottom, and at so high a charge, (−1/−2) may not lie in the gap at all, given the error of the correction for the cell's size. At a charge of +6 the correction for the cell's size is 0.6 eV. It takes the charge as a point, and hasn't been tested here at so high a charge, so what rests on that state is less sure than usual.", "These further numbers aren't settled. By DD-RSH-CAM's own states, at +6, +5, +4, +3, +2, +1, 0, −1 and −2, (0/−1) lies 0.06 eV inside the valence band, and (+4/−1) lies 0.36 eV below the conduction-band bottom. The energy of so spread a hole depends on the cell. At its one k-point, the perfect crystal's highest filled level lies 0.35 eV below the valence-band top, and the hole gains up to 0.11 eV by exchange with itself."]}, "run_times": ["HSE06 single point, with a search for lower states, in our DFT code, 2 runs (50 atoms): 148 to 1,270 s each on 8 vCPUs (AMD EPYC, Intel Xeon).", "HSE06 relaxation, with a search for lower states, in our DFT code, 12 runs (50 atoms): 311 to 1,345 s each on 8 vCPUs (AMD EPYC, Intel Xeon).", "HSE06 band edges of the host in our DFT code, 2 runs (5 atoms): 9 to 12 s each on 16 vCPUs (AMD EPYC).", "HSE06 relaxation of the host's own cell in our DFT code (5 atoms): 45 s on 8 vCPUs (Intel Xeon).", "DD-RSH-CAM single point, with a search for lower states, in our DFT code, 2 runs (50 atoms): 475 to 504 s each on 8 vCPUs (AMD EPYC, Intel Xeon).", "DD-RSH-CAM relaxation, with a search for lower states, in our DFT code, 12 runs (50 atoms): 496 to 3,566 s each on 8 vCPUs (AMD EPYC, Intel Xeon).", "DD-RSH-CAM band edges of the host in our DFT code, 2 runs (5 atoms): 12 to 19 s each on 16 vCPUs (AMD EPYC).", "DD-RSH-CAM relaxation of the host's own cell in our DFT code (5 atoms): 32 s on 8 vCPUs (AMD EPYC).", "HSE06 single point of a reference in our DFT code, 2 runs (3 to 4 atoms): 16 to 19 s each on 8 vCPUs (AMD EPYC).", "r²SCAN+rVV10 single point, with a search for lower states, in our DFT code, 6 runs (50 atoms): 52 to 172 s each on 8 vCPUs (AMD EPYC, Intel Xeon).", "r²SCAN+rVV10 single point of a reference in our DFT code, 2 runs (3 to 4 atoms): 3 to 10 s each on 8 vCPUs (AMD EPYC, Intel Xeon).", "G₀W₀ of the host in our DFT code (5 atoms): 35 s on 16 vCPUs (AMD EPYC).", "G₀W₀ of a doped supercell in our DFT code, 3 runs (50 atoms): 76 to 133 s each on 16 vCPUs (AMD EPYC, Intel Xeon)."]}